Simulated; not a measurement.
{"formula": "C3H11N6O3PS2", "space_group": "P-1", "property": "spin–orbit splittings at the band edges", "method": {"name": "r²SCAN with spin–orbit coupling", "program": "dft", "known_error": "In our tests on 11 semiconductors with no atom heavier than tellurium, r²SCAN's split-off energies were typically 5% under the measured ones (in Carrier and Wei, arXiv:cond-mat/0403409), while its gaps are usually too narrow, and its spin splittings have had only one test against measurement (Sakano et al., arXiv:1205.3005)."}, "notes": ["The bands, and so the gap, were made self-consistent with spin–orbit coupling, with no atom moved.", "The crystal has an inversion, which with time reversal keeps every level twofold, so no band's spins are split.", "Coordinates of k are in the reciprocal axes of the conventional cell.", "The remaining notes are on the crystal's structure and ground state.", "In a crystal of molecules, the gap in r²SCAN+rVV10 was typically 35 to 45% narrower than by G₀W₀ in our tests."], "values": {"r²SCAN_gap_without_the_coupling_eV": 3.91, "r²SCAN_gap_with_the_coupling_eV": 3.91, "valence_top_at": "zone-boundary point k = (0.5, 0.5, 0)", "conduction_bottom_at": "zone-boundary point k = (0, 0, 0.5)", "valence_spin_splitting_meV": 0, "valence_spin_splitting_coefficient_α_eV_Å": 0, "conduction_spin_splitting_meV": 0, "conduction_spin_splitting_coefficient_α_eV_Å": 0}, "structure": {"cell": {"a": 4.863, "b": 9.792, "c": 11.898, "alpha": 70.41, "beta": 86.43, "gamma": 79.7}, "sites": [["C", "2i", 0.0973, 0.2576, 0.0864], ["C", "2i", 0.1386, 0.588, 0.2251], ["C", "2i", 0.2612, 0.4887, 0.6461], ["H", "2i", 0.0589, 0.5831, 0.7662], ["H", "2i", 0.0878, 0.909, 0.9178], ["H", "2i", 0.1515, 0.1448, 0.9664], ["H", "2i", 0.3434, 0.7956, 0.7532], ["H", "2i", 0.2838, 0.7672, 0.2295], ["H", "2i", 0.3159, 0.4193, 0.072], ["H", "2i", 0.316, 0.1933, 0.2861], ["H", "2i", 0.4175, 0.9229, 0.6287], ["H", "2i", 0.3944, 0.3405, 0.9599], ["H", "2i", 0.4158, 0.3766, 0.5358], ["H", "2i", 0.477, 0.7431, 0.6401], ["P", "2i", 0.1549, 0.2145, 0.6776], ["O", "2i", -0.0219, 0.2652, 0.1825], ["O", "2i", 0.3234, 0.5548, 0.1586], ["O", "2i", 0.4055, 0.5859, 0.6037], ["N", "2i", 0.0696, 0.4961, 0.7346], ["N", "2i", 0.0348, 0.1644, 0.035], ["N", "2i", 0.1297, 0.7046, 0.2634], ["N", "2i", 0.2825, 0.372, 0.6072], ["N", "2i", 0.2896, 0.3423, 0.0357], ["N", "2i", 0.4857, 0.8172, 0.6836], ["S", "2i", 0.0551, 0.1313, 0.5609], ["S", "2i", 0.4057, 0.0811, 0.8112]], "relaxed_in": "r²SCAN+rVV10", "starting_structure": "a calculated one from the Materials Cloud three-dimensional crystals database, as copied in the data set Massive Atomic Diversity"}, "ground_state": {"method": "r²SCAN+rVV10", "program": "dft", "energy_above_hull_meV_per_atom": 54, "magnetic_order": "none"}, "notes_on_the_results": {"notes": ["Without the coupling, neither edge is a threefold level that lies clear of the other bands, so no split-off energy is given."]}, "run_times": {"this_property": ["r²SCAN single point, 2 runs (52 atoms): 14 s (24 k-points) and 29 s (84 k-points) on 16 vCPUs (Intel Xeon).", "r²SCAN single point with band energies, 2 runs (52 atoms, 24 k-points): 20 s (bands at 36 k-points) and 41 s (bands at 82 k-points) on 16 vCPUs (Intel Xeon).", "r²SCAN+SOC single point with band energies (52 atoms, 24 k-points, with a search for the band edges over many further k-points): 35 s on 16 vCPUs (Intel Xeon).", "Together these used 37 vCPU-minutes."]}}